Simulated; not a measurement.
{"formula": "Li2IrIn", "space_group": "F-43m", "property": "optical response and colour of a metal", "method": {"name": "r²SCAN", "program": "dft", "known_error": "In our tests on 21 metals, its reflectance near 633 nm missed the measured one by 4 percentage points in the median, but by 19 to 28 in copper, TiN and AuAl₂, and in an earlier test by 38 in VN."}, "notes": ["The spectrum is that of independent particles, without local fields or spin–orbit coupling. The free electrons' damping isn't calculated, but taken as 0.1 eV. The transitions between bands are smeared by 0.1 eV, and their lifetimes, which would smooth peaks and dips, are left out.", "A reflectance is a flat surface's at normal incidence, and the colour is that of its mirror reflection in daylight. They and ε are means over polarisations. The film is free-standing and has that mean ε, and the sunlight is AM1.5G. The sphere is far smaller than the wavelength, and a value for a range is a mean over photon energy.", "The lowest plasmon is taken as the first energy at which ε₁ rises through zero with an ε₂ under 2, or under 5 if that zero is sharp. The strongest peak of energy loss can lie far higher."], "values": {"unscreened_plasma_energy_of_free_electrons_eV": 6.14, "lowest_plasmon_eV": 5.6, "interband_onset_eV": null, "reflectance_percent": {"450 nm": 58, "550 nm": 64, "633 nm": 69, "650 nm": 70}, "permittivity_at_633_nm": {"ε1": -12, "ε2": 14}, "interband_ε2": {"0.5 eV": 18, "0.75 eV": 32, "1 eV": 45, "1.25 eV": 27, "1.5 eV": 20, "2 eV": 13, "3 eV": 7.3, "5 eV": 3.0}, "plasmonic_quality_−ε1/ε2_at_633_nm": 0.89, "colour_CIELAB": {"L*": 84, "a*": 1, "b*": 6, "C*": 6}, "sunlight_absorbed_by_an_opaque_piece_percent": 31, "daylight_through_a_10_nm_film_percent": 32, "absorption_of_a_small_sphere_in_water_um2_per_um3": {"400 to 700 nm": 24, "700 to 1350 nm": 4.2}, "mean_interband_ε2_from_800_to_2500_nm": 30}, "structure": {"cell": {"a": 6.262}, "sites": [["Li", "4a", 0, 0, 0], ["Li", "4c", 0.25, 0.25, 0.25], ["Ir", "4b", 0.5, 0.5, 0.5], ["In", "4d", 0.75, 0.75, 0.75]], "relaxed_in": "r²SCAN", "starting_structure": "a calculated one from the Materials Project"}, "ground_state": {"method": "r²SCAN", "program": "dft", "energy_above_hull_meV_per_atom": 35, "magnetic_order": "none"}, "notes_on_the_results": {"notes": ["With the transitions between bands, the lowest plasmon lies at 5.60 eV, where the mean ε₁ rises through zero and ε₂, with the free electrons' part, is 1.9.", "Up to 8 eV, the mean ε₂ of the transitions between bands has a local peak of 46 at 1.0 eV. It is already over 1 at 0.3 eV, the lowest energy that is looked at, so no onset is given. A clear window, in which it stays under 1 just above the plasmon, is looked for only where the plasmon lies under 5 eV.", "The absorption of a small sphere of it in water has no strong, clear peak between 0.5 and 5 eV, but rises to 141 μm² per μm³ by 5 eV. The sphere's plasmon needs ε₁ near −3.5 and a small ε₂."]}, "run_times": {"this_property": ["r²SCAN single point with independent-particle optics (4 atoms, 1,024 k-points, 25 empty bands): 32 s on 4 vCPUs (AMD EPYC)."]}}